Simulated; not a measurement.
{"formula": "Sr2CuO2Br2", "space_group": "I4/mmm", "property": "magnetic ordering temperature, exchange couplings and magnons", "method": {"name": "r²SCAN linear response, with a classical Monte Carlo", "program": "The DFT code and UppASD 6.0.2"}, "notes": ["The spins are turned slightly, with all the electrons free to relax, and the energy is mapped on E = −Σ J e·e over pairs of unit vectors, so a positive J favours parallel spins.", "The response leaves out the U with which the crystal was relaxed.", "The Curie–Weiss temperature is much rougher than an ordering temperature, and can have the wrong sign where couplings compete.", "A coupling's neighbours are the number of such pairs that an atom of its first site has, on average.", "With the same couplings, quantum spins S would have mean-field and Curie–Weiss temperatures (S + 1)/S times as large as these classical ones.", "The remaining notes are on the crystal's structure and ground state.", "In our tests on ten oxides and oxychlorides of divalent Cu, the gap in r²SCAN with a U missed measured ones by 0.4 eV on average, and was from 1.0 too narrow to 0.4 too wide.", "r²SCAN+U+rVV10 can choose the wrong magnetic order, or give one to a crystal that really has none."], "caution": "Some of these results are doubtful; see the notes after them.", "values": {"neel_temperature_K": 201, "mean_field_temperature_K": 413, "curie_weiss_temperature_K": -283, "model_keeps_the_order": true, "magnon_bandwidth_meV": 446, "fastest_magnon_speed_km_per_s": 150, "mean_spins_with_what_they_induce_μB": {"Cu": 0.66}, "chief_couplings": [{"pair": "Cu–Cu", "distance_Å": 3.98, "neighbours": 4, "spins": "opposed", "J_meV": -20.3}, {"pair": "Cu–Cu", "distance_Å": 5.63, "neighbours": 4, "spins": "parallel", "J_meV": 7.0}, {"pair": "Cu–Cu", "distance_Å": 7.97, "neighbours": 4, "spins": "parallel", "J_meV": -3.3}, {"pair": "Cu–Cu", "distance_Å": 8.91, "neighbours": 8, "spins": "opposed", "J_meV": -1.3}]}, "structure": {"cell": {"a": 3.983, "c": 17.118}, "sites": [["Sr", "4e", 0, 0, 0.4031], ["Cu", "2a", 0, 0, 0], ["O", "4c", 0, 0.5, 0], ["Br", "4e", 0, 0, 0.1778]], "relaxed_in": "r²SCAN+U+rVV10 (U = 3 eV on Cu)", "starting_structure": "a calculated one from the Materials Project"}, "ground_state": {"method": "r²SCAN+U+rVV10", "program": "dft", "energy_above_hull_meV_per_atom": 0, "magnetic_order": "antiferromagnetic"}, "notes_on_the_results": {"notes": ["In this calculation it is an insulator.", "All of one atom's couplings add up to: Cu +107 meV. In such a sum each counts as positive where it favours this order. The model fades them out between 7 and 14 Å, and each sum is of the faded ones, though the chief couplings are given whole. In the model, parallel spins lie 90 meV per spin above this order, with the structure held.", "In the model this order is stable against every small turn, so no spiral, canting or other order lies lower.", "In one direction its order has next to no stiffness, since its layers or chains are hardly coupled or since couplings cancel, and a lone layer or chain of such spins never quite orders. So the Monte Carlo's figure is only an estimate: the temperature at which the order spreads across the finite sample that was simulated, or across one of its layers. Whether and where the real crystal orders would depend on its anisotropy and on quantum fluctuations, which are left out.", "The magnons are from linear spin-wave theory without anisotropy. The long waves' speed in the slowest direction couldn't be settled.", "The response is on a k-mesh of 100 points, with a smearing of 0.05 eV.", "On Cu, r²SCAN's magnons are probably too high, as Sr₂CuO₂Cl₂'s are by nearly half."]}, "run_times": {"this_property": ["r²SCAN single point (14 atoms, 75 k-points, spin-polarised, light settings): 24 s on 4 vCPUs (AMD EPYC).", "r²SCAN single point with exchange couplings (14 atoms, 100 k-points, spin-polarised): 2.5 min on 16 vCPUs (Intel Xeon).", "UppASD, classical Heisenberg Monte Carlo temperature scan with the model's ground state and spin waves (2 spins and 84 couplings per cell, supercells of some thousands of spins): 2.5 min on 2 vCPUs (AMD EPYC).", "Together these used 47 vCPU-minutes."]}}